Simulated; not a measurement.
{"formula": "Sr2TaN3", "space_group": "C2/c", "property": "point defect", "of": {"defect": "Sm on Sr's site", "site": ["Sr", "8f", 0.2309, 0.116, 0.4234]}, "method": {"name": "HSE06 supercell at one k-point, with the atoms held where r²SCAN left them after a search in PBEsol, and corrected for its size, with the 4f electrons of Sm held in the core, as many as Sm³⁺ has", "program": "VASP 6.6.1, with our DFT code for the band gap and the permittivities, and pydefect 0.10.1 for the correction", "known_error": "This sort of defect wasn't checked systematically, but donors' levels deeper than 0.1 eV were 0.3 eV from measured ones on average, and anion vacancies' 0.5 eV; any level at which the 4f shell of Sm gains or loses an electron is missing, and so is any charge that needs one."}, "notes": ["Charges from +1 to −1 were calculated, in a supercell of 72 atoms whose images lie 10.6 Å apart. There, at one mean-value k-point, away from Γ, VASP relaxed twelve defect structures with PBEsol, and then, with r²SCAN, the best at each charge that the defect held. A relaxation stops, often at its first step in the second functional, once it is predicted to gain under 4 meV more in the first or 8 meV in the second, and that gain is counted. One that runs out of steps may have up to 50 meV left. The size correction (after Kumagai and Oba) uses a static permittivity of 12.4 to 15.8 by axis. Of two sites it is on the one that is lowest at a charge of +1, by 0.34 eV in PBEsol. Its other charges were started only there, and on another site its levels may differ.", "The 4f electrons of Sm are held in the core, so any band edge, level or trapping that they would bring is left out.", "This Sm has its usual valence at a charge of +1, so at −1 the last electrons may be trapped on the host's atoms beside it. Only the nearest neighbours are listed, so longer bonds may be left out.", "The remaining notes are on the crystal's structure and ground state.", "The gap in r²SCAN is typically 20 to 30% too narrow, by our tests."], "caution": "Some of these results are doubtful; see the notes after them.", "values": {"host_band_gap_eV": 3.51, "stable_charges": null, "transition_levels": [{"charges": "+1/-1", "above_valence_band_eV": null, "below_conduction_band_eV": null}]}, "structure": {"cell": {"a": 6.014, "b": 11.276, "c": 12.593, "beta": 92.23}, "sites": [["Sr", "8f", 0.2309, 0.116, 0.4234], ["Sr", "8f", 0.2445, 0.2013, 0.8594], ["Ta", "8f", 0.2347, 0.4982, 0.3364], ["N", "4e", 0, 0.5822, 0.25], ["N", "4e", 0, 0.9999, 0.25], ["N", "8f", 0.1714, 0.3373, 0.3745], ["N", "8f", 0.2117, 0.0934, 0.0411]], "relaxed_in": "r²SCAN", "starting_structure": "a measured one from the Crystallography Open Database"}, "ground_state": {"method": "r²SCAN", "program": "our DFT code", "energy_above_hull_meV_per_atom": 0, "magnetic_order": "none"}, "notes_on_the_results": {"notes": ["VASP then ran HSE06 on two of the defect's structures and on the perfect cell, with the atoms held. Those are the states that were stable in r²SCAN or might become so, and the hybrid hasn't tested any other charge. The valence-band top is the perfect cell's highest level, moved by r²SCAN's step from its k-point to the true top, and the gap of 3.5 eV is HSE06's by our DFT code. These values leave out spin–orbit coupling, which hardly changes the ground state's gap.", "The study in r²SCAN has these doubts. At a charge of −1, but for the move of the conduction-band bottom to HSE06's, electrons are bound hardly more deeply than in the perfect crystal, if at all, and may lie on the host. So that charge isn't counted. Whether a charge more negative than 0 is stable isn't known, since that turns on an energy that this method can't give. The hybrid ran only on its structures, so a level beside a charge of −1 isn't settled here either.", "As the Fermi level rises through the gap, the defect's charge seems to go from +1 to −1. (+1/−1) isn't settled: at a charge of 0, the search for a trapped electron found only one that has at most a quarter of its orbital on any one atom, and whose depth this method can't give. Such a carrier can still be a small polaron that one atom shares with its neighbours. By r²SCAN or r²SCAN+rVV10, with the self-interaction taken out, most that we examined had over two thirds of their orbital on seven atoms. Whatever that state's energy, the charges +1 and −1 cross 3.15 eV above the valence-band top and 0.36 eV below the conduction-band bottom, so the donor level is at least that deep. The charge of −1 may not be stable at all, since the state at a charge of 0 may lie lower.", "Counting from the valence-band top, the study from r²SCAN's energies, in the same gap, has (+1/−1) unsettled at 3.09 eV. Not all of that study's levels are settled.", "At a charge of +1, it has 6 N at 2.41 to 2.80 Å, where Sr had 6 N at 2.59 to 2.86 Å. At a charge of −1, it has 5 N at 2.45 to 2.74 Å, where Sr had 6 N at 2.59 to 2.86 Å (of which 1 N is now 3.02 Å away).", "HSE06 often makes so wide a gap too narrow, by a few tenths of an eV or, in the widest, by over 2 eV, so levels may lie further from one edge or both than is given, and one just inside the true gap may be missed.", "The remaining notes are on the crystal's structure and ground state.", "An estimate puts this formula's other structure higher. It rests on a stored DFT result in our DFT code's r²SCAN+rVV10, shifted by a fit to the scale of our DFT code's r²SCAN. Only the shift depends on a structure that a learned potential relaxed."]}, "run_times": {"this_property": ["Our DFT code, r²SCAN single point (24 atoms, 24 k-points): 18 s on 4 vCPUs (AMD EPYC).", "Our DFT code, HSE06 single point with band energies (24 atoms, 24 k-points, bands at 6 k-points): 3.8 min on 16 vCPUs (AMD EPYC).", "Our DFT code, r²SCAN single point with band energies (24 atoms, 50 k-points, bands at 4 k-points): 10 s on 16 vCPUs (AMD EPYC).", "Our DFT code, r²SCAN DFPT Γ-point phonons, permittivity and Born charges with their ground state (24 atoms, 40 k-points, further k-points of its own for the field's response): 67 s on 16 vCPUs (AMD EPYC).", "pydefect, finite-size charge corrections, 21 runs: 2 to 4 s each on 4 vCPUs, summing to 59 s.", "Its runs, timed or not, include those on the perfect crystal, and the semilocal search for the defect's structures."]}}